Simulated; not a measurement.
{"material": "amorphous Ta₀.₈La₀.₂O₂.₃ on 4H-SiC", "family": "amorphous insulators on GaN and silicon carbide", "design": {"channel": "4H-SiC", "host": "Ta", "guest": "La", "share": 0.2, "nitrogen": 0}, "what": "one cell of amorphous Ta₀.₈La₀.₂O₂.₃", "formula": "La6Ta24O69", "method": "Quenched from the melt with the learned potential PET-MAD, which also gave the vibrations, and relaxed with its cell in r²SCAN (our DFT code). The gap with vibrations is from one snapshot, so its difference from the gap at rest is noisy. A gap is at Γ. It passes over one filled level for every 20 anions, and up to as many empty ones that are spread over fewer than ten atoms. The optical permittivity is from r²SCAN in VASP.", "check_against_measurements": {"summary": "Barriers for holes were compared with 18 photoemission values from three groups, mostly of simple oxides on GaN. A change of insulator within one group's values was 0.63 eV off, against 1.03 eV for predicting no change, but among the metal oxides alone it was hardly better than predicting no change. Barriers for electrons failed the same check (1.6 eV off, no better than no change), and oxynitrides, the interface's own dipole and the other properties are unchecked.", "properties": {"barrier for holes": {"bar": "missed, with an error in a change of 0.63 eV, where 0.5 was allowed and predicting no change gives 1.03", "least_change_taken_as_resolved": "0.65 eV"}}, "failed": {"barrier for electrons": "an error in a change of 1.63 eV, against a bar of 0.50 and 1.60 for predicting no change"}}, "known_limit": "Against 12 measured cases on GaN and SiC, ten of this method's conduction edges were within about 0.8 eV, as often high as low. MgO's was about 3 eV too low, and that of an oxide of Al and Ti 1.5 eV too high. So a change in the barrier for electrons between insulators was no better than predicting none.", "caveats": ["By our own rule, a cell is partly crystallised if its cations' strongest Bragg peak is over half a perfect crystal's. Glassy ones have 0.15 to 0.4 of it, and some lie between.", "The hybrid's gaps of these glasses can miss those of real films by about 2 eV either way. Silica's is 9.9 eV against a measured 8.9 (Afanas'ev and Stesmans, 2000), and MgO's barriers on GaN are 2.3 eV for holes and 0.1 for electrons, against a measured 1.2 and 2.8 (Supardan and colleagues, 2019)."], "quench_ps": 13.8, "partly_crystallised": false, "density_g_cm3": 6.905, "optical_permittivity_zz": 4.024, "gap_ev": {"r2scan": 4.03, "hse06": 5.111, "dielectric_dependent_pbe0": 5.865, "dielectric_dependent_pbe0_with_vibrations": 5.605}, "cations": {"La": {"anions_around": 7.167, "median_bond_angstrom": 2.467}, "Ta": {"anions_around": 5.708, "median_bond_angstrom": 1.964}}, "largest_force_left_ev_angstrom": 0.059, "structure_from_learned_potential": {"lattice_angstrom": [[11.422, 0.0, 0.0], [0.0, 11.422, 0.0], [0.0, 0.0, 11.422]], "sites_fractional": [["La", 0.7686, 0.8933, 0.9712], ["O", 0.3774, 0.6324, 0.1836], ["O", 0.4928, 0.7992, 0.5382], ["O", 0.992, 0.5063, 0.9221], ["Ta", 0.9793, 0.8431, 0.2443], ["Ta", 0.3327, 0.7947, 0.6061], ["Ta", 0.6484, 0.751, 0.5493], ["Ta", 0.9514, 0.1156, 0.859], ["O", 0.3735, 0.0147, 0.1086], ["O", 0.2286, 0.7796, 0.7424], ["O", 0.243, 0.534, 0.3411], ["Ta", 0.8135, 0.2231, 0.1337], ["O", 0.1019, 0.9463, 0.2542], ["O", 0.8954, 0.9627, 0.3449], ["O", 0.3119, 0.6204, 0.5771], ["Ta", 0.0736, 0.238, 0.5901], ["Ta", 0.2584, 0.6891, 0.2966], ["O", 0.5978, 0.6995, 0.9461], ["La", 0.4541, 0.372, 0.9016], ["O", 0.5697, 0.941, 0.8941], ["O", 0.9629, 0.1811, 0.7056], ["O", 0.9916, 0.2706, 0.9313], ["O", 0.1465, 0.7083, 0.9685], ["O", 0.3408, 0.0312, 0.8929], ["O", 0.5148, 0.1775, 0.8456], ["La", 0.3727, 0.0914, 0.6932], ["O", 0.4199, 0.226, 0.0484], ["O", 0.4269, 0.8913, 0.7221], ["Ta", 0.5223, 0.7958, 0.825], ["Ta", 0.9056, 0.9818, 0.4993], ["La", 0.2002, 0.9228, 0.0178], ["O", 0.3851, 0.176, 0.4925], ["O", 0.661, 0.7638, 0.3835], ["O", 0.019, 0.8516, 0.5173], ["Ta", 0.26, 0.6634, 0.8571], ["Ta", 0.4776, 0.0753, 0.9713], ["O", 0.2753, 0.7786, 0.4333], ["Ta", 0.5925, 0.4108, 0.2187], ["O", 0.0726, 0.018, 0.8794], ["O", 0.9199, 0.3436, 0.1395], ["Ta", 0.0668, 0.38, 0.0326], ["O", 0.4248, 0.6653, 0.7531], ["O", 0.5807, 0.5895, 0.5683], ["O", 0.8781, 0.7148, 0.9151], ["O", 0.482, 0.98, 0.3365], ["O", 0.7839, 0.6236, 0.5574], ["Ta", 0.7352, 0.7143, 0.2447], ["O", 0.4277, 0.4133, 0.5049], ["O", 0.168, 0.5475, 0.7905], ["O", 0.3293, 0.8385, 0.2202], ["O", 0.8607, 0.6388, 0.143], ["O", 0.8132, 0.1694, 0.285], ["Ta", 0.7904, 0.2533, 0.438], ["O", 0.3545, 0.4133, 0.7331], ["O", 0.0363, 0.092, 0.5052], ["Ta", 0.4848, 0.9169, 0.1941], ["Ta", 0.4245, 0.5177, 0.6339], ["O", 0.1634, 0.1129, 0.0764], ["O", 0.3835, 0.7753, 0.9568], ["O", 0.5416, 0.4883, 0.0676], ["O", 0.8326, 0.4862, 0.748], ["O", 0.2243, 0.3434, 0.9895], ["O", 0.8811, 0.7287, 0.3503], ["O", 0.9807, 0.6644, 0.6841], ["O", 0.5904, 0.0142, 0.0978], ["O", 0.6834, 0.3429, 0.3412], ["Ta", 0.0033, 0.5184, 0.752], ["O", 0.2796, 0.9495, 0.5693], ["Ta", 0.3414, 0.3049, 0.4114], ["La", 0.269, 0.9959, 0.3738], ["O", 0.4476, 0.3707, 0.2772], ["Ta", 0.2631, 0.224, 0.1201], ["O", 0.7966, 0.8539, 0.5521], ["Ta", 0.7071, 0.4872, 0.6454], ["O", 0.7982, 0.8547, 0.1791], ["O", 0.6604, 0.5585, 0.2517], ["O", 0.5745, 0.7677, 0.1629], ["Ta", 0.936, 0.7062, 0.5247], ["O", 0.8549, 0.1068, 0.0276], ["O", 0.3012, 0.1928, 0.2804], ["Ta", 0.9773, 0.6606, 0.0257], ["O", 0.7235, 0.3479, 0.5657], ["O", 0.0396, 0.3971, 0.6516], ["O", 0.1371, 0.3221, 0.1842], ["O", 0.0667, 0.5272, 0.1164], ["O", 0.0276, 0.5911, 0.4701], ["O", 0.3645, 0.5577, 0.9494], ["O", 0.9382, 0.312, 0.4482], ["La", 0.0558, 0.4587, 0.322], ["O", 0.0993, 0.7149, 0.2564], ["O", 0.6667, 0.2964, 0.1104], ["Ta", 0.4725, 0.6425, 0.0515], ["O", 0.7889, 0.1081, 0.5159], ["O", 0.6488, 0.775, 0.7208], ["O", 0.5793, 0.4608, 0.7429], ["O", 0.1812, 0.3152, 0.4572], ["O", 0.8324, 0.0098, 0.8261], ["O", 0.2005, 0.196, 0.6711], ["O", 0.9955, 0.8315, 0.0779]]}, "structure_after_r2scan": {"lattice_angstrom": [[11.311, -0.076, 0.13], [-0.076, 11.258, 0.376], [0.13, 0.376, 11.874]], "sites_fractional": [["La", 0.7595, 0.9349, 0.0021], ["O", 0.3145, 0.6983, 0.1438], ["O", 0.4998, 0.8085, 0.5364], ["O", 0.9363, 0.5304, 0.9339], ["Ta", 0.003, 0.819, 0.2523], ["Ta", 0.3342, 0.7916, 0.594], ["Ta", 0.6541, 0.7492, 0.5503], ["Ta", 0.941, 0.1463, 0.8619], ["O", 0.3889, 0.9526, 0.09], ["O", 0.2129, 0.7451, 0.709], ["O", 0.2765, 0.5483, 0.3356], ["Ta", 0.8066, 0.2531, 0.1374], ["O", 0.1667, 0.8774, 0.2532], ["O", 0.9697, 0.9585, 0.3457], ["O", 0.3273, 0.6173, 0.566], ["Ta", 0.0821, 0.2421, 0.5906], ["Ta", 0.2614, 0.7112, 0.3045], ["O", 0.5536, 0.6934, 0.9608], ["La", 0.4414, 0.3641, 0.9086], ["O", 0.5577, 0.9299, 0.893], ["O", 0.9675, 0.1805, 0.704], ["O", 0.9877, 0.3196, 0.8897], ["O", 0.1056, 0.7277, 0.9201], ["O", 0.3303, 0.0295, 0.885], ["O", 0.5082, 0.1794, 0.8438], ["La", 0.3788, 0.0878, 0.6889], ["O", 0.404, 0.2006, 0.0491], ["O", 0.4151, 0.8808, 0.7214], ["Ta", 0.5136, 0.7857, 0.8185], ["Ta", 0.9296, 0.9737, 0.4926], ["La", 0.1962, 0.9151, 0.0092], ["O", 0.3897, 0.1654, 0.4847], ["O", 0.6636, 0.7375, 0.3902], ["O", 0.018, 0.8361, 0.5467], ["Ta", 0.2293, 0.6553, 0.8447], ["Ta", 0.4711, 0.0642, 0.9614], ["O", 0.2554, 0.7847, 0.4465], ["Ta", 0.5984, 0.4256, 0.2111], ["O", 0.0519, 0.0426, 0.9087], ["O", 0.9175, 0.3698, 0.1093], ["Ta", 0.07, 0.4088, 0.0169], ["O", 0.4223, 0.6486, 0.7563], ["O", 0.579, 0.583, 0.5765], ["O", 0.842, 0.7578, 0.9477], ["O", 0.4913, 0.0397, 0.3024], ["O", 0.7845, 0.6119, 0.5668], ["Ta", 0.7501, 0.7238, 0.2541], ["O", 0.4228, 0.3961, 0.5316], ["O", 0.134, 0.5095, 0.8486], ["O", 0.403, 0.8241, 0.2877], ["O", 0.8787, 0.6427, 0.1645], ["O", 0.84, 0.1696, 0.2755], ["Ta", 0.8066, 0.2506, 0.417], ["O", 0.3362, 0.4174, 0.7521], ["O", 0.048, 0.0898, 0.5172], ["Ta", 0.508, 0.9298, 0.199], ["Ta", 0.4212, 0.5095, 0.6446], ["O", 0.176, 0.0867, 0.122], ["O", 0.3408, 0.7629, 0.9235], ["O", 0.4832, 0.4871, 0.0962], ["O", 0.8163, 0.4387, 0.7368], ["O", 0.22, 0.3276, 0.986], ["O", 0.8923, 0.7269, 0.3667], ["O", 0.973, 0.6257, 0.6949], ["O", 0.5973, 0.0407, 0.0798], ["O", 0.7305, 0.3541, 0.2954], ["Ta", 0.98, 0.4751, 0.7736], ["O", 0.2903, 0.955, 0.5626], ["Ta", 0.3539, 0.3087, 0.4187], ["La", 0.29, 0.004, 0.3718], ["O", 0.4821, 0.3709, 0.3127], ["Ta", 0.2504, 0.2258, 0.1266], ["O", 0.7913, 0.8552, 0.5411], ["Ta", 0.6979, 0.4607, 0.6303], ["O", 0.8374, 0.8667, 0.199], ["O", 0.6577, 0.577, 0.2275], ["O", 0.6282, 0.811, 0.1694], ["Ta", 0.944, 0.6825, 0.5393], ["O", 0.8534, 0.1523, 0.029], ["O", 0.2989, 0.2242, 0.2805], ["Ta", 0.9565, 0.6728, 0.0179], ["O", 0.7147, 0.3417, 0.5286], ["O", 0.0502, 0.3933, 0.6578], ["O", 0.1204, 0.3306, 0.1681], ["O", 0.0912, 0.5501, 0.0848], ["O", 0.0331, 0.572, 0.4813], ["O", 0.3271, 0.5424, 0.9477], ["O", 0.9513, 0.3119, 0.4443], ["La", 0.0814, 0.4648, 0.318], ["O", 0.0947, 0.6735, 0.2796], ["O", 0.6569, 0.3235, 0.0951], ["Ta", 0.4156, 0.635, 0.0391], ["O", 0.8062, 0.0993, 0.493], ["O", 0.6397, 0.7651, 0.7193], ["O", 0.5709, 0.4246, 0.7308], ["O", 0.1884, 0.3237, 0.4593], ["O", 0.8094, 0.0528, 0.8448], ["O", 0.2095, 0.1943, 0.6666], ["O", 0.0229, 0.8189, 0.0921]]}, "run_times": ["r²SCAN and HSE06 on the channel's crystal in our DFT code (8 atoms): 8 s on 16 vCPUs (Intel Xeon).", "melt, quench and vibrations of the glass with PET-MAD, 6 runs (99 atoms): 1,501 to 2,446 s each on 4 vCPUs (AMD EPYC).", "r²SCAN relaxation of the glass in our DFT code, 6 runs (99 atoms): 170 to 598 s each on 16 vCPUs (AMD EPYC, Intel Xeon).", "levels of the glass in our DFT code, once with HSE06 and twice with dielectric-dependent PBE0, 6 runs (99 atoms): 294 to 474 s each on 16 vCPUs (AMD EPYC, Intel Xeon).", "melt and quench of the insulator on the channel with PET-MAD, 10 runs (279 atoms): 674 to 2,924 s each on 16 vCPUs (AMD EPYC, Intel Xeon).", "r²SCAN relaxation of the stack in our DFT code, 10 runs (375 atoms): 217 to 398 s each on 16 vCPUs (AMD EPYC, Intel Xeon)."]}